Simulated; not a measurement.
{"formula": "Pd5AuSn3", "space_group": "P6_3/mcm", "property": "plasma frequency and Fermi velocity", "method": {"name": "r²SCAN", "program": "The DFT code and BoltzTraP2 26.3.1", "known_error": "In our tests on 28 metals, its plasma frequencies missed the measured ones by 13% in the median and were mostly too high, most of all in the magnets Fe and FeSn, at 1.7 and 2.6 times the measured."}, "notes": ["BoltzTraP2 interpolated the bands from 396 irreducible k-points. The sums over the Fermi surface are at 300 K, without spin–orbit coupling. The plasma frequency is Drude's, unscreened. All electrons are taken to have one mean free path λ, which isn't calculated. Correlations that make electrons heavier are left out."], "values": {"plasma_frequency_eV": 4.41, "rms_fermi_velocity_1e5_m_per_s": 6.66, "resistivity_times_mean_free_path_1e-16_ohm_m2": 18.1, "lowest_plasma_frequency_eV": 4.31, "highest_plasma_frequency_eV": 4.61, "resistivity_times_mean_free_path_along_best_axis_1e-16_ohm_m2": 15.5, "resistivity_times_mean_free_path_along_worst_axis_1e-16_ohm_m2": 19.7}, "structure": {"cell": {"a": 7.934, "c": 5.665}, "sites": [["Pd", "4d", "1/3", "2/3", 0], ["Pd", "6g", 0.3027, 0, 0.25], ["Au", "2b", 0, 0, 0], ["Sn", "6g", 0.6339, 0, 0.25]], "relaxed_in": "r²SCAN", "starting_structure": "a calculated one from the Alexandria database"}, "ground_state": {"method": "r²SCAN", "program": "dft", "energy_above_hull_meV_per_atom": 22, "magnetic_order": "none"}, "notes_on_the_results": {"notes": ["The plasma frequency is 4.31 eV in the ab plane and 4.61 along c, with a root mean square of 4.41. On their own k-mesh, these sums have 0.29 states per eV and atom at the Fermi level.", "The resistivity times λ is 19.7 × 10⁻¹⁶ Ω m² in the ab plane and 15.5 along c, with a harmonic mean of 18.1."]}, "run_times": {"this_property": ["r²SCAN single point with band energies, 7 runs (18 atoms, 175 k-points): from 10 s (bands at 35 k-points) to 59 s (bands at 320 k-points) on 16 vCPUs, summing to 3.9 min.", "BoltzTraP2, band interpolation and Boltzmann transport, 4 runs (18 atoms): from 5 s (8 bands, 35 irreducible k-points) to 6 s (7 bands, 396 irreducible k-points) on 4 vCPUs (AMD EPYC), summing to 22 s.", "Together these used 63 vCPU-minutes."]}}